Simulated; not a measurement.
{"formula": "Sr2VO4", "space_group": "Pna2_1", "property": "surface energy and band edges", "of": {"face": "(1 0 1)", "terminations": ["SrO2, with Sr at 0.21 Å beneath it as cut", "SrO, with SrO at 0.16 Å and SrO at 0.79 Å beneath it as cut"]}, "method": {"name": "r²SCAN+U (U = 1 eV on V) on a slab, with HSE06 for the band edges that are marked so", "program": "dft"}, "notes": ["The cut parts a slightly buckled plane of atoms, and a face that ends in the whole plane can have very different values.", "The cut breaks 21.9 Sr–O (2.46 to 2.93 Å) and 1.0 V–O (2.37 Å) bonds per nm², for the two new faces together.", "The slab's two sides differ, so its energy and stress are their means, and any pair of numbers is in the order of the terminations.", "The slab is bare and stoichiometric. A learned potential (PET-OMat) chose its cut and starting positions, from which r²SCAN+U relaxed it, with its middle held.", "The remaining notes are on the crystal's structure and ground state.", "r²SCAN+U can choose the wrong magnetic order, or give one to a crystal that really has none.", "A U can give moments to a compound with one d electron that really has none, as it does the metal SrVO₃, and VO₂, whose ions really pair."], "caution": "Some of these results are doubtful; see the notes after them.", "values": {"mean_surface_energy_J_per_m2": null, "ionisation_energy_eV": null, "electron_affinity_eV": null}, "structure": {"cell": {"a": 14.03, "b": 5.805, "c": 10.136}, "sites": [["Sr", "4a", 0.0493, 0.2311, 0], ["Sr", "4a", 0.1205, 0.1903, 0.3569], ["Sr", "4a", 0.1301, 0.7292, 0.778], ["Sr", "4a", 0.2049, 0.6919, 0.1333], ["V", "4a", 0.0283, 0.2754, 0.6471], ["V", "4a", 0.2227, 0.6974, 0.4886], ["O", "4a", 0.0273, 0.4695, 0.2174], ["O", "4a", 0.012, 0.0647, 0.7693], ["O", "4a", 0.046, 0.7837, 0.0047], ["O", "4a", 0.1384, 0.3854, 0.5845], ["O", "4a", 0.1222, 0.8641, 0.5362], ["O", "4a", 0.2089, 0.4501, 0.9251], ["O", "4a", 0.1992, 1.14, 0.1315], ["O", "4a", 0.2426, 0.5074, 0.3535]], "relaxed_in": "r²SCAN+U (U = 1 eV on V)", "starting_structure": "a calculated one from the Materials Project", "slab": {"atoms": 168, "thickness_A": 24.6, "surface_cell": {"a": 5.8, "b": 17.31, "gamma": 90.0}}}, "ground_state": {"method": "r²SCAN+U", "program": "dft", "energy_above_hull_meV_per_atom": 8, "magnetic_order": "antiferromagnetic"}, "notes_on_the_results": {"notes": ["Those differ slightly, which adds to the error of any difference between the runs, and can by itself fail a check.", "The slab, or the cell that it's set against, may not have kept the crystal's state of spins and orbitals, since the slab has under a quarter of that cell's gap. So its figures are unreliable, and none is given as a value.", "In the slab's middle, the orbitals that have a U started from the crystal's own filling. Near its faces they went on from a thinner slab's, which had started from that too. The free atoms were slightly shaken. Some or all of the outer V ions ended in another filling than the crystal's. The outer ions' other fillings weren't searched, and one may lie lower.", "The remaining notes are on the crystal's structure and ground state.", "The crystal's relaxation moved far from the starting structure.", "Another structure of this formula, a measured one (COD 1008477) in space group I4/mmm, lies 8 meV per atom below the crystal."], "on_the_method": {"known_error": "None applies, since it gives no value."}}, "run_times": {"this_property": ["The learned potential PET-OMat, first guess at the structure, which DFT may not use (56 atoms): 15 s on 4 vCPUs (AMD EPYC).", "The learned potential PET-OMat, screening and relaxations of candidate slabs, 7 runs: from 8 s (at most 96 atoms) to 18 min (at most 200 atoms, 11 faces) on 16 vCPUs, summing to 26 min.", "r²SCAN+U single point, 4 runs (168 atoms, spin-polarised, cell with vacuum): from 35 min (4 k-points) to 2.1 h (8 k-points) on 32 vCPUs, summing to 4.8 h.", "r²SCAN+U single point, 21 runs (spin-polarised): from 41 s (56 atoms, 16 k-points) to 15 min (168 atoms, 8 k-points, cell with vacuum) on 16 vCPUs (AMD EPYC), summing to 99 min.", "r²SCAN+U single point, 9 runs (spin-polarised, cell with vacuum): from 12 min (112 atoms, 40 k-points) to 1.8 h (168 atoms, 40 k-points) on 32 vCPUs, summing to 6.8 h.", "r²SCAN+U relaxation in a fixed cell (56 atoms, 6 k-points, spin-polarised, cell with vacuum, 33 steps): 91 min on 16 vCPUs (AMD EPYC).", "r²SCAN+U relaxation in a fixed cell, 11 runs (spin-polarised): from 2.3 min (56 atoms, 24 k-points, 6 steps) to 61 min (168 atoms, 8 k-points, cell with vacuum, 21 steps) on 16 vCPUs (AMD EPYC), summing to 2.6 h.", "r²SCAN+U relaxation in a fixed cell, 4 runs (spin-polarised): from 16 min (56 atoms, 320 k-points, 7 steps) to 68 min (168 atoms, 21 k-points, cell with vacuum, 7 steps) on 32 vCPUs, summing to 2.5 h.", "r²SCAN+U single point with band energies, 3 runs (spin-polarised): from 25 s (56 atoms, 8 k-points, bands at 1 k-point) to 22 min (168 atoms, 10 k-points, bands at 22 k-points, cell with vacuum) on 16 vCPUs (AMD EPYC), summing to 34 min.", "r²SCAN+U single point with band energies (168 atoms, 40 k-points, bands at 22 k-points, spin-polarised, cell with vacuum): 33 min on 32 vCPUs (AMD EPYC).", "HSE06 single point with band energies (56 atoms, 8 k-points, bands at 2 k-points, spin-polarised): 2.4 min on 32 vCPUs (AMD EPYC).", "HSE06 single point (56 atoms, 6 k-points, spin-polarised, cell with vacuum): 1.8 h on 16 vCPUs (AMD EPYC).", "HSE06 single point, 2 runs (112 atoms, spin-polarised, cell with vacuum): 5.7 h (6 k-points) and 10 h (8 k-points) on 32 vCPUs (Intel Xeon).", "r²SCAN+U single point, with its SCF unconverged, 2 runs (168 atoms, 8 k-points, spin-polarised, cell with vacuum): 52 to 62 min each on 32 vCPUs (AMD EPYC).", "r²SCAN+U single point, out of memory, 3 runs (168 atoms, spin-polarised, cell with vacuum): from 24 s (8 k-points) to 44 s (40 k-points) on 32 vCPUs, summing to 1.7 min.", "HSE06 single point, with its SCF unconverged (112 atoms, 8 k-points, spin-polarised, cell with vacuum): 42 min on 32 vCPUs (Intel Xeon).", "Together these used 1205 vCPU-hours.", "These runs were for 7 cuts of its faces together."]}}